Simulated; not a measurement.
{"formula": "CdMn2SnO6", "space_group": "R3", "property": "Mössbauer parameters", "of": {"nucleus": "119Sn"}, "method": {"name": "r²SCAN", "program": "dft", "known_error": "In our tests its isomer shifts missed 27 measured ones by 0.12 mm/s on average, and its splittings were typically a quarter off, and too large for tin(II)."}, "notes": ["The parameters are for atoms at rest. Velocities are for the γ ray of 23.87 keV. They are calculated without the U, on the structure and in the magnetic order that r²SCAN+U gave. The splitting has the sign of eQVzz, for the excited level's tabulated quadrupole moment Q of −132 mb (Stone, IAEA, INDC(NDS)-0833, 2021).", "The hyperfine field rests on the calculated magnetic order, leaves out its orbital and dipolar parts, and isn't given as a value. At Sb in Pd₂MnSb it was 15% too large (Phys. Rev. C 13, OSTI 7362589).", "The isomer shift is against CaSnO₃ or SnO₂, from the density at the nucleus by a straight line that is fitted to the measured shifts of 27 sites. How well it ranks similar crystals hasn't been tested.", "Spin–orbit coupling is left out, which can move the gradients at and beside Sn. In our tests it moved some heavy elements' by next to nothing, and Bi's in Bi₂Se₃ by over half.", "The gradients are those of the magnetic state, whose order, uneven filling of the orbitals or slight distortion can give a site a gradient or an asymmetry that the structure's symmetry forbids.", "The remaining notes are on the crystal's structure and ground state.", "In our tests on oxides, the gap in r²SCAN with a U missed measured ones by 0.5 eV on average, and was about as often too wide as too narrow.", "r²SCAN+U can choose the wrong magnetic order, or give one to a crystal that really has none."], "values": {"sites": {"Sn": {"isomer_shift_mm_per_s": 0.29, "quadrupole_splitting_mm_per_s": -0.43, "Vzz_1e21_V_per_m2": 5.17, "asymmetry": 0, "Vzz_axis": "along c", "contact_hyperfine_field_T": null}}}, "structure": {"cell": {"a": 5.258, "c": 14.441}, "sites": [["Cd", "3a", 0, 0, 0], ["Mn", "3a", 0, 0, 0.2138], ["Mn", "3a", 0, 0, 0.7282], ["Sn", "3a", 0, 0, 0.5215], ["O", "9b", 0.0371, 0.366, 0.7972], ["O", "9b", 0.0666, 0.7292, 0.284]], "relaxed_in": "r²SCAN+U (U = 1.7 eV on Mn)", "starting_structure": "a calculated one from the Alexandria database"}, "ground_state": {"method": "r²SCAN+U", "program": "dft", "energy_above_hull_meV_per_atom": 50, "magnetic_order": "ferromagnetic"}, "notes_on_the_results": {"notes": ["At Sn the calculation gives a contact hyperfine field of +37.1 T, counted as positive along the crystal's net spin moment.", "By Löwdin's projections, Sn's valence shell holds 0.87 s and 1.52 p electrons, of which the p orbital along the axis of Vzz holds 0.50 electrons, and the two across it 0.51 each on average. These counts move charge from anions to cations, so they compare only between sites with like neighbours, and to about 0.03 electron. In our tests an imbalance of under 0.2 electron followed the gradient poorly. In a few test crystals an s electron was worth about +3.6 mm/s of shift, and a p electron −0.4."]}, "run_times": {"this_property": ["r²SCAN single point, 2 runs (10 atoms, spin-polarised): 17 s (98 k-points) and 38 s (7×7×7 k-mesh) on 4 vCPUs (Intel Xeon).", "r²SCAN single point with electric field gradients (10 atoms, 7×7×7 k-mesh, spin-polarised): 67 s on 4 vCPUs (Intel Xeon).", "r²SCAN single point (10 atoms, 7×7×7 k-mesh, spin-polarised): 69 s on 4 vCPUs (Intel Xeon).", "Together these used 13 vCPU-minutes."]}}